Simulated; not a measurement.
{"formula": "Rb2NaVBr6", "space_group": "Fm-3m", "property": "refractive index and optical absorption", "method": {"name": "r²SCAN+U+rVV10 by independent particles, moved to HSE06's gap, without excitons, local fields, phonons or spin–orbit coupling", "program": "dft", "known_error": "We have no test on magnets, and in our tests on 54 other crystals with direct gaps over 1.2 eV, it missed the refractive index measured below the gap by 3% on average."}, "notes": ["In a magnet one shift for all transitions is crude, and those within an ion's own shell, which colour many such crystals, are missing. Its magnetic order, with its orbitals, has less symmetry than the given structure, and so adds to any difference between polarisations. Domains, or warmth, would average that part out.", "The onsets share the error of HSE06's gap. In our tests on 44 magnetic insulators of 3d metals, HSE06 missed the measured gap, mostly an edge of absorption, by 0.7 eV on average, and was usually too wide.", "The remaining notes are on the crystal's structure and ground state.", "In our tests on five chlorides and bromides, the gap in r²SCAN with a U was up to 1.5 eV too narrow.", "r²SCAN+U+rVV10 can choose the wrong magnetic order, or give one to a crystal that really has none."], "caution": "Some of these results are doubtful; see the notes after them.", "values": {"refractive_index_at_long_wavelengths": 1.83, "electronic_permittivity": 3.34, "refractive_index_at_589_nm": 1.9, "abbe_number": null, "onset_of_direct_absorption_at_1_per_μm_eV": 2.65, "onset_above_band_gap_eV": 0.07, "onset_of_direct_absorption_at_10_per_μm_eV": 4.41, "direct_absorption_at_589_nm_per_μm": 0, "efficiency_of_an_ideal_solar_cell_0.5_μm_thick_by_direct_absorption_percent": 8.2}, "structure": {"cell": {"a": 10.711}, "sites": [["Rb", "8c", 0.25, 0.25, 0.25], ["Na", "4a", 0, 0, 0], ["V", "4b", 0.5, 0.5, 0.5], ["Br", "24e", 0.2629, 0, 0]], "relaxed_in": "r²SCAN+U+rVV10 (U = 1 eV on V)", "starting_structure": "a calculated one from the Alexandria database"}, "ground_state": {"method": "r²SCAN+U+rVV10", "program": "dft", "energy_above_hull_meV_per_atom": 15, "magnetic_order": "ferromagnetic", "kind_of_order_is_decided_in_this_method": false}, "notes_on_the_results": {"notes": ["Every transition is moved up by 1.09 eV, which makes the least direct gap 2.61 eV, as in HSE06. The band gap in HSE06 is 2.58 eV, and without a phonon or the flip of a spin nothing is absorbed between the two.", "The transition across r²SCAN+U+rVV10's least direct gap, at X, is forbidden or nearly so: its Kane energy 2|p|²/m is under 0.01 eV. The first transition at that point whose mean Kane energy is 1 eV or more lies 2.68 eV higher.", "The polarisations' onsets lie close together: their spread, from where one reaches 1 per μm to where all do, is 0.02 eV.", "Up to 10 eV, the mean ε₂, smoothed by 0.1 eV, has 7 peaks, of which the lowest in energy and the most prominent are 0.37 at 2.8 eV, 2.0 at 4.7 eV, 2.5 at 6.4 eV and 4.6 at 9.2 eV.", "The mean index rises by 0.0913 from 656 to 486 nm, for an Abbe number of 9.8, which doesn't count, since the crystal absorbs at or near those wavelengths.", "Sunlight (AM1.5G) offers 5.3 mA/cm² above the band gap of 2.58 eV, of which a film 500 nm thick on a mirror, with no reflection at its front, absorbs 3.9. With only the radiative loss of a perfect absorber with that gap, a film's efficiency would be 8.2%.", "The order of its spins splits polarisations that the given structure makes alike, so the spread of the onsets is unsure, and the birefringence may owe something to that order.", "The remaining notes are on the crystal's structure and ground state.", "The magnetic order is undecided, since the lowest states are too close to rank with confidence. The spins lie 7.6 Å or more apart and hardly couple, so they would be paramagnetic at all but the lowest temperatures.", "The gap depends on the order: in r²SCAN+U+rVV10 and on the same k-points, another state, with opposed spins and no net moment, has a gap that is 0.15 eV wider."]}, "run_times": {"this_property": ["HSE06 single point with band energies (10 atoms, 3×3×3 k-mesh, bands at 3 k-points, spin-polarised): 40 s on 16 vCPUs (Intel Xeon).", "r²SCAN+U+rVV10 single point with independent-particle optics (10 atoms, 128 k-points, 101 bands, k·p interpolation between the k-points, spin-polarised): 95 s on 4 vCPUs (Intel Xeon).", "r²SCAN+U+rVV10 single point with independent-particle optics (10 atoms, 128 k-points, 1 k-point for the optics, 25 empty bands, spin-polarised): 20 s on 16 vCPUs (Intel Xeon).", "Together these used 22 vCPU-minutes."]}}